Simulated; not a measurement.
{"formula": "Cs2Ni3VF12", "space_group": "R-3m", "property": "orbital make-up of the electronic states", "method": {"name": "r²SCAN+U (U = 2.4 eV on Ni and 1 eV on V), with Löwdin's projections of the states", "program": "our DFT code", "known_error": "In our tests on eleven compounds of Cr to Ni, VASP's U, which acts on other orbitals than our DFT code's, gave the d states 1 to 9 points more of the valence edge, in one made the lowest empty state another band's, and moved the d states' centre up by up to 0.4 eV and the anion's p down by up to 0.6 in the five where those were compared, while another choice of orbitals often changes a share by 10 to 60% of itself."}, "notes": ["Our DFT code projects the states on free atoms' orbitals, made orthogonal by Löwdin's method, and our own script averages over energy, so counts and shares are approximate.", "A shell's centre is the mean energy of the middle 80% of its filled states, over all its element's atoms, and its marks are the means around their 10% and 90% points. Its count includes its share of the bonds, so a formally empty shell has one too.", "What a shell has below the lowest energy that is counted, as in the 2s bands of N, O and F, is left out, so its count can be short.", "Energies are from the valence-band top, and states are counted down to −12 eV, or −17 for Cs 5p. A shell may have gaps between its marks, so its centre is a mean and needn't be a level. Weight in a distant band can pull a mark far out, and the centre too.", "The U lowers the filled states of the shell that it acts on and raises the empty ones, so these figures depend on its size.", "The shares of the highest filled and the lowest empty state are means over any states that are degenerate with them. Those within 0.3 eV can differ, since a flatter band nearby can outweigh that state.", "The rest of the states lies in shells that aren't named, such as most elements' outer s, or in no orbital, as between the atoms. Most metals' empty p shells aren't projected on, so their neighbours' counts and shares take in part of that weight.", "The empty d shell of Cs isn't projected on, so the other atoms' shares take in part of that weight.", "These states are calculated without spin–orbit coupling, which would split Cs 5p.", "The remaining notes are on the crystal's structure and ground state.", "In our tests on five chlorides and bromides, the gap in r²SCAN with a U was up to 1.5 eV too narrow. We have tested no fluoride, whose gap may be several eV too narrow.", "r²SCAN+U can choose the wrong magnetic order, or give one to a crystal that really has none."], "caution": "The crystal's structure or ground state is in some doubt; see the notes after the results.", "structure": {"cell": {"a": 7.285, "c": 18.053}, "sites": [["Cs", "6c", 0, 0, 0.3851], ["Ni", "9d", 0.5, 0, 0.5], ["V", "3a", 0, 0, 0], ["F", "18h", 0.1218, 0.8782, 0.9435], ["F", "18h", 0.1304, 0.8696, 0.1922]], "relaxed_in": "r²SCAN+U (U = 2.4 eV on Ni and 1 eV on V)", "starting_structure": "a calculated one from the Alexandria database"}, "values": {"filled_shells": {"Cs 5p": {"electrons_per_atom": 6.0, "centre_eV": -6.42, "lower_mark_eV": -6.7, "upper_mark_eV": -5.4}, "Ni 3d": {"electrons_per_atom": 8.1, "centre_eV": -2.06, "lower_mark_eV": -5.0, "upper_mark_eV": -0.5}, "V 3d": {"electrons_per_atom": 2.7, "centre_eV": -4.58, "lower_mark_eV": -6.8, "upper_mark_eV": -0.5}, "F 2p": {"electrons_per_atom": 5.7, "centre_eV": -3.84, "lower_mark_eV": -6.1, "upper_mark_eV": -1.5}}, "shares_within_0.3_eV_of_the_valence_band_top_percent": {"Ni 3d": 50, "F 2p": 48, "the rest": 2}, "shares_within_0.3_eV_of_the_conduction_band_bottom_percent": {"V 3d": 78, "F 2p": 19, "Ni 3d": 1, "the rest": 2}, "shares_of_the_highest_filled_state_percent": {"F 2p": 52, "Ni 3d": 46, "the rest": 1}, "shares_of_the_lowest_empty_state_percent": {"V 3d": 80, "F 2p": 17, "the rest": 3}, "other_spins_edge_below_the_valence_band_top_eV": 0.21, "other_spins_edge_above_the_conduction_band_bottom_eV": 0.76, "top_and_bottom_have_opposite_spins": false}, "ground_state": {"method": "r²SCAN+U", "program": "our DFT code", "energy_above_hull_meV_per_atom": 33, "magnetic_order": "ferrimagnetic", "kind_of_order_is_decided_in_this_method": false}, "notes_on_the_results": {"notes": ["The highest energy at which Cs 5p holds most of the states is −6.14 eV, with no empty range between that and the next filled states.", "The remaining notes are on the crystal's structure and ground state.", "The magnetic order is undecided, since the lowest states are too close to rank with confidence.", "The electrons with a U may settle in several states, and this is the lowest that a search found in this cell."]}, "run_times": {"this_property": ["Our DFT code, r²SCAN+U single point with density of states (18 atoms, 5×5×5 k-mesh, 10×10×10 k-mesh for the density of states, spin-polarised): 98 s on 16 vCPUs (Intel Xeon)."]}}